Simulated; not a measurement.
{"material": "amorphous Hf₇₁Y₁₉Si₁₀ oxide", "nominal_atomic_percent": {"Hf": 24.44, "O": 65.58, "Si": 3.44, "Y": 6.54}, "how_its_cells_were_made": "The learned potential PET-MAD-S 1.6 cooled 6 melts of about 99 atoms (starting temperature 4000 to 4500 K) at 88 to 99 K/ps, with its pressure corrected to DFT's, to 45% of their starting temperature, and then to 300 K in a few ps. VASP, in r²SCAN+rVV10 without spin, then relaxed each glass's atoms and volume at 0 K. Springs kept the hot anions from pairing. So fast a quench leaves more disorder than a real glass has, and the composition may really crystallise or unmix.", "cells": 6, "density": {"method": "The volume that VASP's r²SCAN+rVV10 gave after the learned potential's quench.", "known_error": "It was 4% from the measured density (root mean square) in 45 oxide glasses and dense films.", "g_per_cm3": 8.05}, "thermal_conductivity": {"method": "Calculated by the harmonic theory of Allen and Feldman, in r²SCAN+rVV10 without spin, by our plane-wave PAW DFT code. That relaxed each cell's atoms again at its volume, to 0.003 eV/Å, and found its force constants by perturbation theory, at 500 eV and Γ. They were interpolated to 4×4×4 wavevectors, with the long-ranged forces of the Born charges. A mode's diffusivity sums its couplings to the others by the heat flux, and we gave that sum's delta function a Gaussian's standard deviation of 1.1 to 1.2 meV, which is four spacings of the lower half of the modes. The modes have Bose–Einstein statistics, and the structure is frozen at every temperature. Anharmonicity, the long free paths of sound waves, any electrons' heat and a film's interfaces are left out.", "known_error": "It usually reads low, and it failed its check on films. For about 55 bulk oxide glasses at room temperature, it gave a median 0.8 of the measured value, and 0.65 to 1.1 for eight in ten. About a quarter of those were measured as diffusivities, which we multiplied by our own heat capacities. For 19 oxide and nitride films the median was 0.8 too, but that range was 0.5 to 1.6, and it predicted the changes between one laboratory's films no better than assuming none. In–Zn and In–Ga–Zn oxides read 0.45 to 0.75, and no oxide of Hf or Zr could be checked. Other temperatures are nearly unchecked, and the cold values can be much lower still, as Si₃N₄'s was at 100 K.", "numerical_tests": "In tests on three to fourteen oxide cells each, other k-points, a higher cutoff or HSE06 moved the value at 300 K by under 2%. Twice the atoms moved Al₂O₃'s by 2%, and SiO₂'s by −1 ± 8%. VASP's force constants, with our own sum, agreed within 3% in two cells.", "at_300_k_w_per_m_k": 0.796, "its_standard_error_over_the_cells": 0.02, "by_cell_at_300_k_w_per_m_k": {"1": 0.825, "2": 0.857, "3": 0.83, "4": 0.764, "5": 0.763, "6": 0.736}, "thermal_diffusivity_at_300_k_mm2_per_s": 0.323, "by_temperature_w_per_m_k": {"100 K": 0.392, "150 K": 0.542, "200 K": 0.655, "250 K": 0.737, "300 K": 0.796, "400 K": 0.869, "500 K": 0.911, "600 K": 0.935}}, "minimum_thermal_conductivity": {"method": "Cahill and Pohl's formula, for comparison, with the speeds of sound from Voigt's averages of VASP's r²SCAN+rVV10 elastic constants. For those a learned potential proposed how the ions follow a strain.", "known_error": "For about 75 oxides and nitrides, the value at 300 K was a median 1.0 times the measured one, and 0.7 to 1.6 for eight in ten. Such cells' Young's moduli average about a fifth under the measured ones, so the speeds are probably a tenth low.", "longitudinal_and_transverse_speeds_km_per_s": [4.76, 2.56], "at_300_k_w_per_m_k": 0.92, "at_high_temperature_w_per_m_k": 1.0}, "thermodynamics": {"method": "Our harmonic sums over the same r²SCAN+rVV10 modes of our DFT code, at constant volume.", "known_error": "They weren't checked against measurements. They leave out anharmonicity, expansion, the glass transition and the configurational entropy.", "heat_capacity_j_per_g_k": {"100 K": 0.128, "150 K": 0.191, "200 K": 0.241, "250 K": 0.278, "300 K": 0.306, "400 K": 0.342, "500 K": 0.363, "600 K": 0.376}, "vibrational_entropy_at_300_k_j_per_k_and_mole_of_atoms": 19.8, "zero_point_energy_mev_per_atom": 70.0}, "vibrations": {"method": "Our sums over the same harmonic r²SCAN+rVV10 modes and Allen–Feldman diffusivities of our DFT code, with the cells pooled. A participation ratio is 1 where all atoms share a mode's energy equally.", "known_error": "They weren't checked against measurements. In four cells of various glasses, VASP's wavenumbers agreed within about 5 cm⁻¹ (root mean square). So small a cell describes the lowest band poorly, and overstates a localised mode's participation ratio.", "columns": ["per cent of the modes", "their mean diffusivity in mm²/s", "per cent of the conductivity at 300 K", "their mean participation ratio at Γ", "per cent of the infrared intensity at Γ, by the Born charges of every cell"], "by_wavenumber_per_cm": {"0 to 100": [9.5, 0.527, 20.4, 0.23, 0.8], "100 to 200": [19.0, 0.355, 26.8, 0.29, 4.7], "200 to 300": [15.4, 0.257, 14.6, 0.36, 16.7], "300 to 400": [13.6, 0.284, 12.7, 0.34, 25.5], "400 to 500": [13.6, 0.297, 11.5, 0.32, 19.5], "500 to 600": [11.5, 0.277, 7.7, 0.29, 14.0], "600 to 700": [7.0, 0.312, 4.3, 0.25, 6.6], "700 to 800": [5.4, 0.184, 1.6, 0.15, 3.6], "800 to 900": [2.6, 0.07, 0.2, 0.07, 2.8], "900 to 1000": [1.8, 0.057, 0.1, 0.04, 4.1], "1000 to 1100": [0.7, 0.073, 0.0, 0.03, 1.7]}}, "dielectric_response": {"method": "Perturbation theory in r²SCAN+rVV10 by our DFT code, on a shifted 2×2×2 mesh, with the ions' part from the harmonic modes at Γ. One soft mode can dominate that part in a cell, so these are medians over every cell.", "known_error": "These weren't themselves checked against measurements. In 356 oxide cells both constants were a median 2% above those of a method in VASP, whose static constant erred by about 25% against measured oxides. That one was 1.6 to 1.8 times too high for five of nine films with much La or Zr, and only 0.4 to 0.6 of the four highest measured constants, those of Nb₂O₅, SrTa₂O₆, LaLuO₃ and a bismuth borate.", "electronic_dielectric_constant": 4.09, "static_dielectric_constant": 17.3, "mean_born_charges_e": {"Hf": 4.89, "O": -2.39, "Si": 3.45, "Y": 3.9}}, "run_times": ["r²SCAN+rVV10 relaxation, perturbation theory with a field and Allen–Feldman sums in our DFT code, 6 runs (96 to 102 atoms): 533 to 848 s each on 16 vCPUs (AMD EPYC)."]}